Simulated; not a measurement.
{"formula": "C5H3Ag2N2O5V", "space_group": "P-1", "property": "refractive index and optical absorption", "method": {"name": "r²SCAN+rVV10 by independent particles, moved to HSE06's gap, without excitons, local fields, phonons or spin–orbit coupling", "program": "dft", "known_error": "In our tests on 54 crystals with direct gaps over 1.2 eV, it missed the refractive index measured below the gap by 3% on average, while Abbe numbers were about a quarter too high, and absorption near the edge was often only half the measured."}, "notes": ["The onsets share the error of HSE06's gap. In our tests on 25 oxides of early transition metals to which it gave 2 to 4 eV, HSE06 missed the measured gap, mostly an edge of absorption, by 0.4 eV on average, and was usually too wide.", "Coordinates of k are in the reciprocal axes of the conventional cell.", "The remaining notes are on the crystal's structure and ground state.", "r²SCAN+rVV10 puts Cu's and Ag's filled d levels too high, so such a compound's gap is typically 0.6 to 1.1 eV too narrow, and can close."], "structure": {"cell": {"a": 3.495, "b": 11.867, "c": 18.953, "alpha": 88.36, "beta": 86.56, "gamma": 86.93}, "sites": [["Ag", "2i", 0.1204, 0.3389, 0.002], ["Ag", "2i", 0.1135, 0.7483, 0.6465], ["Ag", "2i", 0.2896, 0.2727, 0.8598], ["Ag", "2i", 0.3176, 0.8585, 0.5143], ["V", "2i", 0.245, 0.9229, 0.0507], ["V", "2i", 0.2767, 0.4347, 0.4452], ["C", "2i", 0.1854, 0.5045, 0.1321], ["C", "2i", 0.2208, 0.007, 0.3675], ["C", "2i", 0.2367, 0.3002, 0.6946], ["C", "2i", 0.3129, 0.2771, 0.6235], ["C", "2i", 0.3284, 0.8072, 0.7996], ["C", "2i", 0.3688, 0.3925, 0.1549], ["C", "2i", 0.4226, 0.8965, 0.3467], ["C", "2i", 0.4533, 0.7917, 0.8676], ["C", "2i", 0.5046, 0.8745, 0.2755], ["C", "2i", 0.4997, 0.378, 0.2227], ["O", "2i", 0.0194, 0.5075, 0.075], ["O", "2i", 0.1026, 0.0691, 0.3183], ["O", "2i", 0.1825, 0.027, 0.4328], ["O", "2i", 0.2023, 0.5844, 0.1735], ["O", "2i", 0.2035, 0.9687, 0.13], ["O", "2i", 0.2343, 0.5578, 0.519], ["O", "2i", 0.2452, 0.0621, 0.9846], ["O", "2i", 0.2901, 0.4972, 0.3687], ["O", "2i", 0.2706, 0.7786, 0.055], ["O", "2i", 0.312, 0.2922, 0.4329], ["N", "2i", 0.3277, 0.224, 0.7449], ["N", "2i", 0.3498, 0.7218, 0.7547], ["N", "2i", 0.3946, 0.3072, 0.1097], ["N", "2i", 0.4846, 0.1797, 0.6028], ["H", "2i", 0.0994, 0.38, 0.7109], ["H", "2i", 0.2059, 0.8878, 0.7814], ["H", "2i", 0.2323, 0.3386, 0.5831], ["H", "2i", 0.434, 0.8612, 0.9036], ["H", "2i", 0.4286, 0.9357, 0.2346], ["H", "2i", 0.4772, 0.4467, 0.2594]], "relaxed_in": "r²SCAN+rVV10", "starting_structure": "a measured one from the Crystallography Open Database"}, "values": {"refractive_index_at_long_wavelengths": 2.03, "electronic_permittivity": 4.13, "refractive_index_at_589_nm": 2.12, "refractive_index_at_589_nm_by_polarisation": {"at 19° from a": 1.9, "at 13° from c": 2.17, "at 17° from b": 2.27}, "birefringence_at_long_wavelengths": 0.321, "birefringence_at_589_nm": 0.376, "abbe_number": 14, "onset_of_direct_absorption_at_1_per_μm_eV": 3.1, "onset_above_band_gap_eV": 0.16, "onset_of_direct_absorption_at_10_per_μm_eV": 3.48, "direct_absorption_at_589_nm_per_μm": 0, "efficiency_of_an_ideal_solar_cell_0.5_μm_thick_by_direct_absorption_percent": 3.8}, "ground_state": {"method": "r²SCAN+rVV10", "program": "dft", "energy_above_hull_meV_per_atom": 246, "magnetic_order": "none"}, "notes_on_the_results": {"notes": ["Every transition is moved up by 1.22 eV, which makes the least direct gap 2.93 eV, as in HSE06. That is also its band gap.", "The transition across r²SCAN+rVV10's least direct gap, at the zone-boundary point k = (0.5, 0, 0.5), is weak: its Kane energy 2|p|²/m is 0.01 eV, as a mean over polarisations. The first transition at that point whose mean Kane energy is 1 eV or more lies 2.85 eV higher.", "Some polarisation reaches 1 per μm at 3.06 eV, and at 3.19 eV all of them do, a spread of 0.13 eV. The first polarisation lies at 39° from b and the last nearly perpendicular to the bc plane, 79° apart.", "Up to 10 eV, the mean ε₂, smoothed by 0.1 eV, has peaks of 4.0 at 5.5 eV, 3.6 at 7.5 eV, 3.5 at 8.1 eV and 3.4 at 9.0 eV.", "Sunlight (AM1.5G) offers 2.2 mA/cm² above the band gap of 2.93 eV, of which a film 500 nm thick on a mirror, with no reflection at its front, absorbs 1.6. With only the radiative loss of a perfect absorber with that gap, a film's efficiency would be 3.8%."]}, "run_times": {"this_property": ["HSE06 single point with band energies (72 atoms, 12 k-points, bands at 7 k-points): 61 s on 32 vCPUs (AMD EPYC).", "r²SCAN+rVV10 single point with independent-particle optics (72 atoms, 24 k-points, 431 bands, k·p interpolation between the k-points): 2.2 min on 16 vCPUs (Intel Xeon).", "r²SCAN+rVV10 single point with independent-particle optics (72 atoms, 24 k-points, 1 k-point for the optics, 115 empty bands): 2.5 min on 16 vCPUs (Intel Xeon).", "Together these used 1.8 vCPU-hours."]}}